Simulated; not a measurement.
{"formula": "Zn2InAl", "space_group": "R-3m", "property": "plasma frequency and Fermi velocity", "method": {"name": "r²SCAN", "program": "The DFT code and BoltzTraP2 26.3.1", "known_error": "In our tests on 28 metals, its plasma frequencies missed the measured ones by 13% in the median and were mostly too high, most of all in the magnets Fe and FeSn, at 1.7 and 2.6 times the measured."}, "notes": ["BoltzTraP2 interpolated the bands from 776 irreducible k-points. The sums over the Fermi surface are at 300 K, without spin–orbit coupling. The plasma frequency is Drude's, unscreened. All electrons are taken to have one mean free path λ, which isn't calculated. Correlations that make electrons heavier are left out."], "values": {"plasma_frequency_eV": 9.13, "rms_fermi_velocity_1e5_m_per_s": 14.1, "resistivity_times_mean_free_path_1e-16_ohm_m2": 8.84, "lowest_plasma_frequency_eV": 6.73, "highest_plasma_frequency_eV": 10.12, "resistivity_times_mean_free_path_along_best_axis_1e-16_ohm_m2": 7.29, "resistivity_times_mean_free_path_along_worst_axis_1e-16_ohm_m2": 15.5}, "structure": {"cell": {"a": 3.159, "c": 25.038}, "sites": [["Zn", "6c", 0, 0, 0.2443], ["In", "3a", 0, 0, 0], ["Al", "3b", 0, 0, 0.5]], "relaxed_in": "r²SCAN", "starting_structure": "a calculated one from the Alexandria database"}, "ground_state": {"method": "r²SCAN", "program": "dft", "energy_above_hull_meV_per_atom": 119, "magnetic_order": "none"}, "notes_on_the_results": {"notes": ["The plasma frequency is 10.12 eV in the ab plane and 6.73 along c, with a root mean square of 9.13. On their own k-mesh, these sums have 0.29 states per eV and atom at the Fermi level.", "The resistivity times λ is 7.29 × 10⁻¹⁶ Ω m² in the ab plane and 15.5 along c, with a harmonic mean of 8.84."]}, "run_times": {"this_property": ["r²SCAN single point with band energies, 4 runs (4 atoms, 722 k-points): from 11 s (bands at 112 k-points) to 18 s (bands at 320 k-points) on 4 vCPUs (Intel Xeon), summing to 61 s.", "r²SCAN single point with band energies (4 atoms, 722 k-points, bands at 776 k-points): 7 s on 16 vCPUs (Intel Xeon).", "BoltzTraP2, band interpolation and Boltzmann transport, 3 runs (4 atoms, 5 bands): from 9 s (306 irreducible k-points) to 13 s (112 irreducible k-points) on 4 vCPUs (AMD EPYC), summing to 34 s.", "Together these used 8.2 vCPU-minutes."]}}